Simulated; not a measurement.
{"formula": "CoSbS", "space_group": "Pbca", "property": "effective masses", "method": {"name": "r²SCAN without spin–orbit coupling or phonons, as the bare bands' conductivity masses, averaged over each edge's carriers at 300 K", "program": "The DFT code and BoltzTraP2 26.3.1", "known_error": "We have no test on the edges of a gap that may lie between d levels, whose masses depend strongly on the functional."}, "notes": ["A carrier's mass is the harmonic mean over directions.", "The distance to the next band is the least at one k-point, among the states within 0.1 eV of the edge.", "Coordinates of k are in the reciprocal axes of the conventional cell."], "caution": "Some of these results are doubtful; see the notes after them.", "structure": {"cell": {"a": 5.822, "b": 5.947, "c": 11.643}, "sites": [["Co", "8c", 0.0138, 0.166, 0.1155], ["Sb", "8c", 0.1195, 0.0499, 0.3201], ["S", "8c", 0.1319, 0.6883, 0.5652]], "relaxed_in": "r²SCAN", "starting_structure": "a measured one from the Crystallography Open Database"}, "values": {"electron_mass_mₑ": 1.9, "electron_masses_by_direction_mₑ": {"along a": 1.3, "along b": 1.9, "along c": 3.1}, "electron_density_of_states_mass_mₑ": 2.6, "effective_density_of_conduction_states_at_300_K_per_cm3": 1.1e+20, "conduction_bottom_at": "Γ", "distance_to_the_next_conduction_band_eV": 0.0, "hole_mass_mₑ": 1.4, "hole_masses_by_direction_mₑ": {"along c": 0.85, "along a": 1.6, "along b": 3.8}, "hole_density_of_states_mass_mₑ": 3.8, "effective_density_of_valence_states_at_300_K_per_cm3": 1.9e+20, "valence_top_at": "near k = (0, 0, 0.39)", "distance_to_the_next_valence_band_eV": 0.0}, "ground_state": {"method": "r²SCAN", "program": "dft", "energy_above_hull_meV_per_atom": 0, "magnetic_order": "none"}, "notes_on_the_results": {"notes": ["The gap of these bands, 0.64 eV, is well under HSE06's with spin–orbit coupling, 1.32, but HSE06 can overstate the gaps of such compounds, so either may be the nearer.", "The remaining notes are on the crystal's structure and ground state.", "Without spin–orbit coupling, a narrow gap in r²SCAN of a compound of Sb, Te, Hg or Tl can be too wide as well as too narrow."]}, "run_times": {"this_property": ["r²SCAN single point with band energies, 6 runs (24 atoms, 64 k-points): from 18 s (bands at 36 k-points) to 57 s (bands at 320 k-points) on 16 vCPUs (AMD EPYC), summing to 4.4 min.", "r²SCAN single point with band energies (24 atoms, 64 k-points, bands at 2 k-points): 30 s on 4 vCPUs (AMD EPYC).", "BoltzTraP2, band interpolation and Boltzmann transport (24 atoms, 11 bands, 706 irreducible k-points): 14 s on 4 vCPUs (AMD EPYC).", "Together these used 74 vCPU-minutes."]}}